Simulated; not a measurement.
{"formula": "RhCu6", "space_group": "R-3m", "property": "orbital make-up of the electronic states", "method": {"name": "r²SCAN, with Löwdin's projections of the states", "program": "our DFT code", "known_error": "In our tests on 61 crystals, our DFT code and VASP agreed within 0.05 eV on a centre and 1 point on a share nine times in ten, but another choice of orbitals often changes a share by 10 to 60% of itself, and typically moves a centre by 0.1 eV, or by 0.3 for an early metal's d and 0.7 for a metal's p."}, "notes": ["Our DFT code projects the states on free atoms' orbitals, made orthogonal by Löwdin's method, and our own script averages over energy, so counts and shares are approximate.", "A shell's centre is the mean energy of the middle 80% of its filled states, over all its element's atoms, and its marks are the means around their 10% and 90% points. Its count includes its share of the bonds, so a formally empty shell has one too.", "Energies are from the Fermi level, and states are counted down to −12 eV. A shell may have gaps between its marks, so its centre is a mean and needn't be a level. Weight in a distant band can pull a mark far out, and the centre too.", "Densities of states are of both spins, and are converged to about 5%, except beside narrow peaks and in dips. Those at the Fermi level are averaged over about 0.1 eV, so beside a steep edge they take in its tail."], "caution": "Some of these results are doubtful; see the notes after them.", "structure": {"cell": {"a": 4.064, "c": 17.449}, "sites": [["Rh", "3a", 0, 0, 0], ["Cu", "6c", 0, 0, 0.1441], ["Cu", "6c", 0, 0, 0.2815], ["Cu", "6c", 0, 0, 0.4269]], "relaxed_in": "r²SCAN", "starting_structure": "a calculated one from the Alexandria database"}, "values": {"filled_shells": {"Rh 4d": {"electrons_per_atom": 8.7, "centre_eV": -2.26, "lower_mark_eV": -4.8, "upper_mark_eV": -0.5}, "Cu 3d": {"electrons_per_atom": 9.8, "centre_eV": -2.8, "lower_mark_eV": -4.4, "upper_mark_eV": -1.5}}, "states_at_the_fermi_level_per_eV_per_atom": 0.31, "mean_states_per_eV_per_atom_in_ranges_from_the_fermi_level": {"−1.5 to 0 eV": 1.01, "−0.3 to 0 eV": 0.44, "0 to 0.3 eV": 0.33, "0 to 1.5 eV": 0.3}, "shares_at_the_fermi_level_percent": {"Rh 4d": 31, "Cu 3d": 27, "the rest": 41}, "states_at_the_fermi_level_per_eV_per_atom_of_its_element": {"Rh 4d": 0.69, "Cu 3d": 0.1}}, "ground_state": {"method": "r²SCAN", "program": "our DFT code", "energy_above_hull_meV_per_atom": 38, "magnetic_order": "none"}, "notes_on_the_results": {"notes": ["Within 1.5 eV of the Fermi level the density of states, per eV and atom and averaged over about 0.1 eV, is highest (1.50) at −0.95 eV. Within 1.5 eV of the Fermi level it is lowest (0.25) at +1.00 eV.", "The rest of the states lies in shells that aren't named, such as most elements' outer s, or in no orbital, as between the atoms. At the Fermi level it is so large that the named shells are a poor description. Most metals' empty p shells aren't projected on, so their neighbours' counts and shares take in part of that weight."]}, "run_times": {"this_property": ["Our DFT code, r²SCAN single point with density of states (7 atoms, 10×10×10 k-mesh, 19×19×19 k-mesh for the density of states): 22 s on 16 vCPUs (AMD EPYC)."]}}